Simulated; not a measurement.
{"material": "amorphous SiO₂/largely crystalline HfO₂ with an oxide layer of 75% Y and 25% Sc", "family": "dipole layers between amorphous silica and largely crystalline hafnia", "design": {"dopant": "Y", "codopant": "Sc", "share": 25}, "added_cations_1e14_per_cm2": {"Sc": 1.81, "Y": 5.44}, "method": "Learned potentials made this structure. NEP89 quenched the two films, and PET-MAD relaxed them, and then, with every mass set to 25 u, melted the middle of the stack at 5000 K, held it at 3200 K for 4.5 ps, cooled it to 1400 K in 9 ps and then to 100 K, and relaxed it. r²SCAN at 500 eV (PAW, Γ point, dipole correction) then relaxed it for up to 12 steps, towards 0.12 eV/Å. Atoms tagged 0 stayed where the potentials put them, and those tagged 2 moved as one body. The undoped stacks' and crystalline oxides' values were calculated beforehand in the DFT code, with the same PAW files. A threshold shift is the vacuum step of a blank, which is the same stack with a layer of HfO₂, less this stack's.", "check_against_measurements": "This method missed its check: for six elements, differences between mean shifts were 0.32 V off, where 0.25 was allowed and predicting no change gives 0.44. That supports a large change's direction, and not its size. The other quantities are unchecked. Measured with Sc alone, in other stacks: −0.05 V for a whole film of its oxide, with fixed charge taken out (Adachi et al., ECS Transactions 11(4), 157, 2007). Measured with Y alone, in other stacks: −0.14 V for 0.1 nm of its oxide, and −0.22 V for 0.7 nm (Zheng et al., IEEE Transactions on Electron Devices, 2022).", "limits": "There is no silicon channel, gate metal or fixed charge, and the layer was put at the interface by hand. The potentials have no explicit long-range electrostatics. PET-MAD's energies favour large dipoles more than r²SCAN's do, so it probably exaggerates differences between layers. The slab's free faces can set its gap. The melt's height is fixed by an assumed volume for each oxide, which the added thickness mostly repeats.", "note": "This is one small glass. Its step scatters from glass to glass by 0.6 to 1.2 V, depending on the layer, so only the mean of many is a prediction. A state's shares are as the DFT code divides it among the atoms, and another division would give other shares.", "zero_of_the_shifts": "The blank only adds HfO₂ to HfO₂, which should shift nothing, yet its vacuum step lies 0.26 ± 0.05 V from that of the stack with no layer, for an unknown cause. So the zero of these shifts is unsure by about that much, and those from the blank were mostly more negative than the measured ones.", "threshold_shift_of_all_cells_V": {"mean": -0.371, "standard_error": 0.071, "cells": 128, "mean_from_the_stack_with_no_layer": -0.106}, "r2SCAN": {"vacuum_step_hafnia_less_silica_eV": -1.585, "slab_gap_eV": 3.827, "highest_filled_state_shares": {"O": 0.95, "Si": 0.04, "Hf": 0.0, "Y": 0.01, "Sc": 0.0}, "lowest_empty_state_shares": {"O": 0.39, "Si": 0.0, "Hf": 0.58, "Y": 0.02, "Sc": 0.01}, "threshold_shift_V": 0.19, "largest_force_left_eV_per_angstrom": 0.115, "dopants": {"Sc": {"effective_coordination_number": 4.81, "oxygen_bond_angstrom": 2.1, "share_of_its_oxygens_on_Si": 0.6, "share_of_its_oxygens_on_Hf": 0.5}, "Y": {"effective_coordination_number": 5.37, "oxygen_bond_angstrom": 2.269, "share_of_its_oxygens_on_Si": 0.41, "share_of_its_oxygens_on_Hf": 0.66}}, "Si_O_Si_bridges": 40, "oxygens_on_one_Si": 16, "O_O_bonds": 0}, "structure_from_the_learned_potentials": {"cell_angstrom": [10.5, 10.5, 29.0], "elements": "O O Si O Si O O O O O Si Si O O O O O O O Si O O Si O O O O O Si O O O O Si O Si O Si O O Si O O O Si O O O Si O Si Si Si Si Si O O O O O O O O O Si Si Si Si O Si O Si O O O Hf O O O O O O O Hf Hf O O O O O Hf Hf O O O O O O Hf Hf O O Hf O Hf O O Hf Hf O Hf Hf O O Hf O Hf O O Hf O O O O O O Hf O Hf O O Hf O O O Hf O Hf Hf O O Hf Hf O O O O Y Y O O O O O O Y O Y Y O O Sc Y Sc", "tags": "11101100100001111100010011001010101110101001101101000000001100000111111121221212111222211121221111211111122112211222122221212222112211121122211211111111111111111111", "positions_angstrom": [[2.357, 3.419, 12.511], [10.434, 4.131, 9.533], [1.346, 0.722, 9.27], [2.556, 7.418, 8.676], [6.359, 0.808, 13.703], [9.904, 7.781, 12.638], [2.048, 0.667, 7.849], [3.734, 3.728, 5.915], [1.383, 9.653, 9.832], [0.396, 8.59, 7.631], [4.088, 7.032, 8.325], [5.14, 9.681, 6.796], [4.251, 5.845, 7.238], [7.74, 1.591, 13.3], [5.008, 1.63, 13.643], [8.027, 3.876, 12.195], [0.359, 7.332, 10.096], [0.569, 5.487, 12.129], [7.866, 5.01, 7.526], [4.957, 4.532, 6.6], [5.914, 10.472, 7.998], [8.246, 10.441, 9.265], [1.022, 4.642, 8.489], [4.654, 8.32, 7.535], [8.85, 1.982, 10.81], [3.927, 10.176, 11.6], [7.579, 8.41, 7.827], [7.849, 2.363, 8.265], [0.44, 1.113, 14.09], [9.134, 9.117, 5.754], [6.357, 9.989, 12.746], [1.551, 3.405, 7.577], [7.105, 4.419, 9.849], [1.189, 8.236, 8.979], [6.166, 9.109, 10.2], [10.139, 6.712, 11.452], [4.947, 7.949, 12.325], [7.139, 3.821, 8.345], [4.389, 3.765, 10.451], [9.204, 5.132, 5.383], [3.722, 5.141, 10.215], [6.347, 9.361, 5.721], [3.873, 10.435, 6.123], [2.314, 5.055, 9.437], [5.366, 9.354, 11.637], [7.524, 7.031, 5.64], [6.198, 5.686, 12.073], [2.032, 1.653, 10.381], [2.306, 0.413, 6.265], [9.942, 10.438, 14.689], [7.704, 5.474, 5.978], [7.001, 9.549, 8.821], [0.225, 5.644, 5.771], [2.143, 3.384, 6.035], [7.676, 8.526, 6.201], [5.615, 3.677, 7.816], [6.231, 4.824, 5.571], [2.024, 1.841, 5.532], [4.697, 6.36, 9.643], [10.357, 1.299, 8.944], [0.423, 7.21, 5.315], [0.58, 5.734, 7.364], [1.295, 9.807, 5.599], [1.266, 4.502, 5.206], [0.193, 8.676, 6.039], [4.86, 6.396, 12.609], [7.482, 5.092, 11.256], [8.784, 1.449, 9.259], [8.659, 6.166, 11.059], [7.601, 2.324, 11.854], [6.688, 0.332, 15.29], [5.507, 10.389, 16.381], [9.202, 6.873, 21.959], [3.929, 3.762, 18.377], [7.453, 9.626, 23.733], [5.706, 8.337, 23.353], [4.007, 0.562, 19.936], [2.207, 4.353, 21.769], [0.915, 8.057, 19.274], [3.957, 1.943, 23.792], [0.082, 6.281, 15.514], [1.83, 2.564, 19.527], [9.808, 4.462, 17.529], [9.209, 3.094, 23.357], [0.454, 0.509, 22.259], [5.711, 4.345, 21.773], [0.458, 1.943, 23.786], [4.644, 9.176, 15.862], [0.453, 10.469, 20.177], [8.853, 1.604, 16.999], [9.204, 8.338, 23.352], [9.496, 8.802, 19.74], [3.95, 9.627, 23.727], [7.454, 7.185, 23.78], [2.19, 0.008, 18.004], [1.992, 0.573, 14.333], [3.911, 5.556, 20.168], [9.162, 2.65, 19.462], [7.454, 5.754, 22.253], [7.667, 1.682, 18.603], [7.204, 0.511, 20.157], [4.218, 5.963, 14.043], [5.778, 9.527, 19.708], [1.813, 5.196, 17.716], [2.386, 9.372, 19.665], [3.952, 7.187, 23.779], [3.955, 4.382, 23.725], [2.271, 4.478, 19.6], [3.348, 1.8, 18.289], [0.45, 9.628, 23.724], [3.953, 5.756, 22.253], [10.17, 8.051, 14.623], [7.446, 5.455, 20.018], [7.459, 1.941, 23.794], [3.955, 0.509, 22.265], [0.456, 4.384, 23.72], [2.256, 5.154, 13.257], [5.708, 9.596, 21.774], [2.205, 6.876, 21.955], [5.709, 3.091, 23.36], [2.208, 1.623, 21.971], [9.182, 9.983, 18.251], [5.704, 6.869, 21.963], [7.368, 8.325, 19.622], [2.202, 9.599, 21.769], [9.207, 4.348, 21.77], [2.208, 3.095, 23.355], [5.708, 1.62, 21.978], [0.67, 3.848, 16.149], [9.291, 6.982, 18.472], [9.205, 1.624, 21.973], [7.456, 0.506, 22.266], [0.474, 5.381, 20.117], [6.478, 3.169, 18.618], [4.131, 8.454, 19.477], [2.204, 8.339, 23.348], [4.643, 1.138, 16.919], [5.619, 4.806, 19.312], [0.454, 5.758, 22.247], [7.459, 4.382, 23.728], [9.199, 9.599, 21.773], [9.234, 4.686, 19.428], [0.658, 6.94, 17.417], [0.455, 7.188, 23.775], [0.452, 0.942, 12.46], [6.255, 1.913, 11.142], [2.251, 4.636, 15.17], [4.122, 2.042, 11.648], [3.714, 5.741, 16.492], [8.344, 8.289, 15.715], [2.614, 7.458, 16.869], [5.703, 5.999, 17.687], [6.479, 9.963, 17.669], [1.645, 2.374, 16.996], [0.415, 8.728, 16.445], [0.229, 1.307, 18.43], [1.657, 8.526, 13.886], [0.465, 3.031, 11.32], [7.381, 7.483, 17.543], [0.125, 2.625, 14.602], [3.505, 5.877, 11.724], [8.651, 10.274, 16.186], [2.469, 9.446, 15.871], [1.978, 9.962, 12.536]]}, "structure_after_r2SCAN": {"cell_angstrom": [10.5, 10.5, 29.0], "elements": "O O Si O Si O O O O O Si Si O O O O O O O Si O O Si O O O O O Si O O O O Si O Si O Si O O Si O O O Si O O O Si O Si Si Si Si Si O O O O O O O O O Si Si Si Si O Si O Si O O O Hf O O O O O O O Hf Hf O O O O O Hf Hf O O O O O O Hf Hf O O Hf O Hf O O Hf Hf O Hf Hf O O Hf O Hf O O Hf O O O O O O Hf O Hf O O Hf O O O Hf O Hf Hf O O Hf Hf O O O O Y Y O O O O O O Y O Y Y O O Sc Y Sc", "tags": "11101100100001111100010011001010101110101001101101000000001100000111111121221212111222211121221111211111122112211222122221212222112211121122211211111111111111111111", "positions_angstrom": [[2.299, 3.606, 12.407], [10.432, 4.133, 9.529], [1.364, 0.747, 9.274], [2.556, 7.418, 8.676], [6.469, 0.734, 13.529], [9.917, 7.931, 12.378], [2.048, 0.667, 7.849], [3.734, 3.728, 5.915], [1.436, 9.647, 9.845], [0.396, 8.59, 7.631], [4.088, 7.032, 8.325], [5.14, 9.681, 6.796], [4.251, 5.845, 7.238], [7.814, 1.608, 13.227], [5.083, 1.486, 13.635], [7.981, 3.963, 12.209], [0.334, 7.299, 9.986], [0.462, 5.544, 12.07], [7.866, 5.01, 7.526], [4.957, 4.532, 6.6], [5.914, 10.472, 7.998], [8.204, 10.464, 9.329], [1.022, 4.642, 8.489], [4.654, 8.32, 7.535], [8.844, 2.065, 10.795], [3.972, 10.184, 11.413], [7.579, 8.41, 7.827], [7.849, 2.363, 8.265], [0.64, 0.737, 13.772], [9.134, 9.117, 5.754], [6.467, 9.978, 12.503], [1.551, 3.405, 7.577], [7.09, 4.405, 9.846], [1.189, 8.236, 8.979], [6.15, 8.982, 10.107], [10.088, 6.726, 11.322], [4.88, 8.012, 12.288], [7.139, 3.821, 8.345], [4.399, 3.803, 10.522], [9.204, 5.132, 5.383], [3.696, 5.152, 10.235], [6.347, 9.361, 5.721], [3.873, 10.435, 6.123], [2.315, 5.05, 9.424], [5.382, 9.341, 11.507], [7.524, 7.031, 5.64], [6.166, 5.762, 12.021], [2.093, 1.726, 10.302], [2.306, 0.413, 6.265], [10.179, 10.052, 14.402], [7.704, 5.474, 5.978], [7.001, 9.549, 8.821], [0.225, 5.644, 5.771], [2.143, 3.384, 6.035], [7.676, 8.526, 6.201], [5.615, 3.677, 7.816], [6.231, 4.824, 5.571], [2.024, 1.841, 5.532], [4.688, 6.354, 9.644], [10.351, 1.259, 8.971], [0.423, 7.21, 5.315], [0.58, 5.734, 7.364], [1.295, 9.807, 5.599], [1.266, 4.502, 5.206], [0.193, 8.676, 6.039], [4.818, 6.45, 12.542], [7.44, 5.14, 11.219], [8.779, 1.459, 9.276], [8.588, 6.229, 10.965], [7.599, 2.412, 11.828], [6.928, 0.031, 14.993], [5.79, 10.003, 16.065], [9.544, 6.472, 21.564], [4.26, 3.332, 18.05], [7.794, 9.224, 23.337], [6.047, 7.935, 22.958], [4.322, 0.145, 19.571], [2.549, 3.952, 21.374], [1.256, 7.639, 18.886], [4.298, 1.542, 23.396], [0.597, 5.865, 14.956], [2.118, 2.151, 19.148], [10.153, 4.174, 17.126], [9.551, 2.693, 22.962], [0.796, 0.108, 21.863], [6.052, 3.943, 21.377], [0.8, 1.542, 23.391], [4.96, 8.778, 15.537], [0.79, 10.043, 19.776], [9.166, 1.218, 16.622], [9.545, 7.936, 22.956], [9.825, 8.41, 19.347], [4.292, 9.226, 23.332], [7.796, 6.784, 23.384], [2.516, -0.425, 17.608], [2.174, 0.136, 13.977], [4.243, 5.164, 19.779], [9.519, 2.268, 19.052], [7.796, 5.352, 21.858], [8.009, 1.294, 18.245], [7.558, 0.113, 19.78], [4.257, 6.003, 13.992], [6.111, 9.137, 19.327], [2.142, 4.787, 17.387], [2.73, 8.947, 19.264], [4.293, 6.786, 23.384], [4.296, 3.981, 23.329], [2.603, 4.057, 19.234], [3.639, 1.386, 17.933], [0.792, 9.227, 23.328], [4.295, 5.355, 21.858], [10.402, 7.71, 14.301], [7.793, 5.058, 19.629], [7.8, 1.54, 23.398], [4.297, 0.108, 21.87], [0.798, 3.982, 23.325], [2.168, 5.34, 13.299], [6.05, 9.194, 21.379], [2.547, 6.474, 21.56], [6.051, 2.69, 22.964], [2.549, 1.222, 21.575], [9.493, 9.584, 17.862], [6.046, 6.468, 21.567], [7.695, 7.935, 19.255], [2.544, 9.198, 21.374], [9.548, 3.947, 21.374], [2.549, 2.694, 22.96], [6.049, 1.219, 21.582], [1.032, 3.433, 15.799], [9.625, 6.612, 18.106], [9.547, 1.222, 21.578], [7.798, 0.105, 21.871], [0.806, 4.98, 19.733], [6.786, 2.733, 18.29], [4.486, 8.053, 19.077], [2.545, 7.938, 22.953], [4.949, 0.75, 16.604], [5.959, 4.376, 18.985], [0.795, 5.357, 21.852], [7.801, 3.98, 23.332], [9.54, 9.197, 21.377], [9.578, 4.291, 19.04], [1.01, 6.526, 17.079], [0.797, 6.786, 23.38], [0.599, 0.645, 12.155], [6.228, 1.987, 11.183], [2.626, 4.224, 14.927], [4.067, 2.082, 11.705], [4.068, 5.329, 16.22], [8.645, 7.874, 15.406], [2.936, 7.069, 16.604], [6.062, 5.552, 17.357], [6.814, 9.583, 17.311], [1.961, 1.936, 16.631], [0.743, 8.282, 16.078], [0.548, 0.86, 18.021], [1.909, 8.006, 13.481], [0.513, 3.036, 11.303], [7.693, 7.041, 17.212], [0.361, 2.253, 14.28], [3.44, 5.959, 11.698], [8.824, 9.92, 15.83], [2.79, 8.974, 15.461], [2.074, 9.612, 12.148]]}, "run_times": ["melt and quench of 2 cells with the learned potential PET-MAD, 64 runs (164 atoms): 2,374 to 6,176 s each on 4 vCPUs (AMD EPYC, Intel Xeon).", "r²SCAN relaxation, 128 runs (164 atoms): 116 to 1,543 s each on 16 vCPUs (AMD EPYC, Intel Xeon).", "HSE06 single point, 4 runs (164 atoms): 417 to 856 s each on 16 vCPUs (AMD EPYC, Intel Xeon)."]}